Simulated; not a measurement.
{"formula": "FeF3", "space_group": "Fd-3m", "property": "lattice thermal conductivity", "of": {"temperature_K": 300}, "method": {"name": "the phonons' Boltzmann equation with three-phonon, four-phonon and isotope scattering but none by spins, and wave-like tunnelling between branches, on forces from r²SCAN+U", "program": "The DFT code, phono3py 4.13 and FourPhonon 1.3, with our own scripts for the force constants", "known_error": "In our test of r²SCAN near 300 K on 44 crystals that are bonded in three dimensions, it lay typically 13% above single crystals' measured values and 50% above polycrystals', and one in ten was off by a factor of 2. None of those was a metal or a magnet, or held hydrogen."}, "notes": ["The conductivity is a mean over directions, for the perfect lattice as it is at 0 K, whether or not that survives to this temperature.", "The force constants were fitted to the forces in 20 randomly displaced supercells, with Born charges found by perturbation theory with PBEsol+U, on the crystal as relaxed in that, with a U of 3.5 eV on Fe.", "The strongest bonds set the cubic forces' share, which says little of a loosely held atom.", "The carriers' medians are weighted by the heat that each mode carries, and that of the free path needn't be the product of the other two. These medians follow whichever modes still carry the heat, so more scattering can raise them.", "Branches are counted from the lowest at each wavevector.", "The phonons' mesh has 343 wavevectors, and a listed mode's share of the heat is that of all its equivalent wavevectors together. The modes nearest Γ also stand for the longer waves that the mesh misses, so their shares, and those of the lowest frequencies, depend on the mesh.", "Tunnelling between branches is in the conductivity, and is left out of the shares of the heat and of the medians.", "The heat capacity and the diffusivity too are the vibrations' alone.", "Wavevectors q are in the reciprocal axes of the conventional cell.", "The remaining notes are on the crystal's structure and ground state.", "A real form can lie above another if it is made at high pressure or temperature. DFT can also misrank two forms, as r²SCAN puts rutile above anatase, and hcp Co above bcc.", "In our tests on five chlorides and bromides, the gap in r²SCAN with a U was up to 1.5 eV too narrow. We have tested no fluoride, whose gap may be several eV too narrow.", "r²SCAN+U can choose the wrong magnetic order, or give one to a crystal that really has none."], "caution": "The crystal's structure or ground state is in some doubt; see the notes after the results.", "values": {"conductivity_W_per_m_K": 5.1, "isotopically_pure_conductivity_W_per_m_K": 5.1, "conductivity_in_100_nm_grains_W_per_m_K": 3.6, "frequency_below_which_heat_is_carried_in_100_nm_grains_cm-1": {"50%": 63, "90%": 276}, "percent_of_heat_by_the_lowest_three_branches_in_100_nm_grains": 64, "lattice_thermal_diffusivity_mm2_per_s": 2.6, "isochoric_heat_capacity_MJ_per_m3_K": 1.97, "heat_carriers": {"median_free_path_nm": 29, "median_speed_km_per_s": 3.1, "median_lifetime_ps": 9.5, "percent_of_heat_capacity_that_carries_half_the_heat": 1.1}, "frequency_below_which_heat_is_carried_cm-1": {"50%": 59, "90%": 213}, "percent_of_heat_by_frequency_cm-1": {"0 to 50": 20, "50 to 100": 62, "100 to 150": 5, "150 to 200": 1, "200 to 250": 4, "250 to 300": 2, "300 to 350": 2, "over 350": 4}, "percent_of_heat_by_branch": {"1": 18, "2": 31, "3": 25, "4": 7, "5": 4, "6": 1, "7 to 48": 15}, "modes_that_carry_the_most_heat": [{"branch": 3, "at": "q = (1/7, 1/7, 1/7)", "equivalent_wavevectors": 8, "frequency_cm-1": 51, "speed_km_per_s": 6.0, "lifetime_ps": 23, "percent_of_heat": 11.9}, {"branch": 3, "at": "q = (2/7, 0, 0)", "equivalent_wavevectors": 6, "frequency_cm-1": 54, "speed_km_per_s": 5.5, "lifetime_ps": 20, "percent_of_heat": 5.8}, {"branch": 2, "at": "q = (1/7, 1/7, 1/7)", "equivalent_wavevectors": 8, "frequency_cm-1": 27, "speed_km_per_s": 2.9, "lifetime_ps": 42, "percent_of_heat": 5.0}, {"branch": 1, "at": "q = (1/7, 1/7, 1/7)", "equivalent_wavevectors": 8, "frequency_cm-1": 27, "speed_km_per_s": 2.9, "lifetime_ps": 42, "percent_of_heat": 5.0}, {"branch": 2, "at": "q = (3/7, 1/7, 1/7)", "equivalent_wavevectors": 24, "frequency_cm-1": 54, "speed_km_per_s": 3.3, "lifetime_ps": 15, "percent_of_heat": 4.9}, {"branch": 2, "at": "q = (2/7, 2/7, 0)", "equivalent_wavevectors": 12, "frequency_cm-1": 51, "speed_km_per_s": 3.5, "lifetime_ps": 20, "percent_of_heat": 4.1}, {"branch": 2, "at": "q = (3/7, 3/7, 1/7)", "equivalent_wavevectors": 24, "frequency_cm-1": 62, "speed_km_per_s": 3.5, "lifetime_ps": 9.6, "percent_of_heat": 3.1}, {"branch": 1, "at": "q = (2/7, 0, 0)", "equivalent_wavevectors": 6, "frequency_cm-1": 35, "speed_km_per_s": 3.3, "lifetime_ps": 27, "percent_of_heat": 2.8}], "heat_capacity_weighted_anharmonic_linewidth_percent_of_frequency": 2.7, "cubic_forces_at_classical_thermal_displacements_percent_of_harmonic": 19, "four_phonon_percent_of_heat_carrying_phonons_scattering": 10, "tunnelling_percent_of_conductivity": 12}, "structure": {"origin_choice": 2, "cell": {"a": 10.363}, "sites": [["Fe", "16c", 0, 0, 0], ["F", "48f", 0.3106, 0.125, 0.125]], "relaxed_in": "r²SCAN+U (U = 2.5 eV on Fe)", "starting_structure": "a measured one from the Crystallography Open Database"}, "ground_state": {"method": "r²SCAN+U", "program": "dft", "energy_above_hull_meV_per_atom": 31, "magnetic_order": "antiferromagnetic"}, "notes_on_the_results": {"notes": ["The forces are those of the antiferromagnetic state that was calculated, at 0 K. Its spins then have less symmetry than the crystal, so the fit averages the force constants over their domains, and misses the harmonic forces by 2.1%. Heat that the spins carry is left out, and so is their scattering of phonons. That scattering would lower the lattice's part, above all where the spins are disordered. In our test at 300 K, MnF₂, MnO and MnTe, and NiO and Fe₂O₃ with a U, came out at 0.7 to 1.4 times their measured conductivities, but Cr₂O₃ at 3.4 times.", "The conductivity would be 10% higher without four-phonon scattering, and unchanged in the relaxation-time approximation.", "Our own correction for the longest sound waves, which phono3py's mesh samples poorly, gives 14% of the conductivity.", "The grains' walls are taken to scatter every phonon. The conductivity in grains includes 0.61 W/(m K) of tunnelling, which was calculated again with the walls' scattering added to the modes' widths.", "Tunnelling isn't calculated again for the mean values without four-phonon scattering and with one isotope of each element, but is held at 0.61 W/(m K).", "By the fitted force constants, the lowest optical mode at Γ is 95 cm⁻¹, with 56% of its kinetic energy on Fe and 44% on F; and the lowest mode of the waves that double the cell, at X, is 43 cm⁻¹, with 61% of its kinetic energy on F and 39% on Fe. A mode can be low because its atoms are heavy, so these shares needn't show which atom is held most loosely.", "A separate calculation of its harmonic spectrum, by frozen waves, found no imaginary mode at its own wavevectors.", "The remaining notes are on the crystal's structure and ground state.", "The crystal lies 31 meV per atom above another structure of this formula, a measured one (COD 1000476) in space group R-3c.", "In its magnetic order, a distortion shifts atoms by up to 0.01 Å, which is averaged out in the structure that is given."]}, "run_times": {"this_property": ["Drawing of randomly displaced supercells: 2 s on 4 vCPUs (AMD EPYC).", "r²SCAN+U single point, 24 runs (spin-polarised): from 20 s (96 atoms, 2 k-points) to 2.6 min (160 atoms, 6 k-points) on 16 vCPUs, summing to 24 min.", "PBEsol+U single point (32 atoms, 36 k-points, spin-polarised): 21 s on 4 vCPUs (AMD EPYC).", "PBEsol+U single point (32 atoms, 72 k-points, spin-polarised): 27 s on 16 vCPUs (AMD EPYC).", "PBEsol+U relaxation (32 atoms, 36 k-points, spin-polarised, 4 steps): 19 s on 16 vCPUs (AMD EPYC).", "PBEsol+U single point with band energies, 2 runs (32 atoms, 72 k-points, spin-polarised): 26 s (bands at 9 k-points) and 47 s (bands at 29 k-points) on 16 vCPUs (AMD EPYC).", "PBEsol+U DFPT permittivity and Born charges with their ground state (32 atoms, 36 k-points, 144-point k-mesh for the field's response in a reduced basis, spin-polarised): 9.4 min on 16 vCPUs (AMD EPYC).", "phono3py and FourPhonon, phonon Boltzmann transport with three-phonon scattering and randomly sampled four-phonon processes, after a fit of force constants to given forces (16 atoms, 343 three-phonon q-points): 48 s on 16 vCPUs (AMD EPYC).", "Together these used 9.7 vCPU-hours."]}}